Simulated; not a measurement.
{"formula": "PbO2", "space_group": "Pbcn", "property": "Seebeck coefficient against doping and temperature", "of": {"carriers": "electrons"}, "method": {"name": "Boltzmann equation at a constant relaxation time, on r²SCAN's bands with spin–orbit coupling", "program": "The DFT code and BoltzTraP2 26.3.1", "known_error": "In our tests on six undoped semimetals at 300 K, it had the wrong sign in four, and missed the measured coefficients by 9 to 177 μV/K. In later tests with the DFT code on ScAs and WSi₂, whose bands overlap by over 1 eV, it had the right signs, and missed their small coefficients by up to 7 μV/K. In our tests on 18 doped crystals with gaps under 1 eV in r²SCAN, it missed 76 measured coefficients by 24 μV/K in the median, and nine in ten by under 100."}, "notes": ["BoltzTraP2 interpolated the bands from 219 k-points that symmetry leaves distinct, and misses further points near the edges by about 2 meV.", "Each mass is that of one parabolic band with as many electrons and the same conductivity or Seebeck coefficient. Those are of the electrons alone, and count the undoped crystal's own among them.", "The values without an axis are for grains of all orientations side by side.", "While one sign of carrier conducts, the coefficient depends on how the relaxation time changes with energy, and not on its length. The second set of values has scattering in proportion to the density of states, which in doped crystals missed measurements by more, nearly always falling short, and sometimes had the wrong sign. Among undoped semimetals it had the measured sign in CoSi, NbP, NbAs, TaAs and ScAs, but on r²SCAN's bands not in Fe₂VAl.", "Doping only moves the Fermi level in the static crystal's bands, which is crude at 10²¹ per cm³. Phonon drag and polarons are left out, and whether the crystal can be so doped or so heated isn't calculated."], "caution": "Some of these results are doubtful; see the notes after them.", "structure": {"cell": {"a": 5.044, "b": 5.949, "c": 5.479}, "sites": [["Pb", "4c", 0, 0.179, 0.25], ["O", "8d", 0.2325, 0.0958, 0.5722]], "relaxed_in": "r²SCAN", "starting_structure": "a measured one from the Crystallography Open Database"}, "values": {"net_doping_per_cm3": [1e+18, 1e+19, 1e+20, 1e+21], "seebeck_coefficient_microvolt_per_K": {"300 K": [-54, -59, -29, null], "600 K": [-59, -60, -53, null], "900 K": [-64, -64, -61, null]}, "seebeck_coefficient_with_scattering_by_density_of_states_microvolt_per_K": {"300 K": [-105, -95, -16, null], "600 K": [-61, -59, -32, null], "900 K": [-49, -48, -36, null]}, "seebeck_coefficient_by_axis_microvolt_per_K": {"a": {"300 K": [-55, -60, -28, null], "600 K": [-57, -57, -51, null], "900 K": [-60, -60, -59, null]}, "b": {"300 K": [-24, -37, -30, null], "600 K": [-49, -51, -54, null], "900 K": [-60, -60, -61, null]}, "c": {"300 K": [-85, -81, -30, null], "600 K": [-72, -71, -55, null], "900 K": [-71, -71, -65, null]}}, "conductivity_over_relaxation_time_1e18_per_ohm_m_s": {"300 K": [3.3, 3.6, 12, null], "600 K": [8.2, 8.4, 13, null], "900 K": [14, 14, 17, null]}, "conductivity_over_relaxation_time_by_axis_1e18_per_ohm_m_s": {"a": {"300 K": [3.5, 3.8, 12, null], "600 K": [8.5, 8.7, 13, null], "900 K": [14, 14, 17, null]}, "b": {"300 K": [3.3, 3.5, 12, null], "600 K": [8.0, 8.2, 12, null], "900 K": [13, 13, 16, null]}, "c": {"300 K": [3.1, 3.4, 12, null], "600 K": [8.1, 8.3, 13, null], "900 K": [14, 14, 17, null]}}, "undoped_seebeck_coefficient_microvolt_per_K": {"300 K": -53, "600 K": -59, "900 K": -64}, "undoped_seebeck_coefficient_with_scattering_by_density_of_states_microvolt_per_K": {"300 K": -106, "600 K": -61, "900 K": -49}, "undoped_seebeck_coefficient_by_axis_microvolt_per_K": {"a": {"300 K": -54, "600 K": -57, "900 K": -60}, "b": {"300 K": -22, "600 K": -49, "900 K": -60}, "c": {"300 K": -85, "600 K": -72, "900 K": -71}}, "undoped_conductivity_over_relaxation_time_1e18_per_ohm_m_s": {"300 K": 3.2, "600 K": 8.1, "900 K": 14}, "undoped_conductivity_over_relaxation_time_by_axis_1e18_per_ohm_m_s": {"a": {"300 K": 3.4, "600 K": 8.5, "900 K": 14}, "b": {"300 K": 3.3, "600 K": 7.9, "900 K": 13}, "c": {"300 K": 3.0, "600 K": 8.0, "900 K": 14}}, "undoped_carriers_of_each_sign_per_cm3": {"300 K": 2.3e+19, "600 K": 6.3e+19, "900 K": 1.1e+20}, "fermi_level_above_the_conduction_band_bottom_eV": {"300 K": [0.07, 0.07, 0.27, null], "600 K": [0.17, 0.18, 0.28, null], "900 K": [0.28, 0.29, 0.35, null]}, "conductivity_mass_in_electron_masses": {"300 K": [0.22, 0.22, 0.23, null], "600 K": [0.23, 0.23, 0.24, null], "900 K": [0.24, 0.24, 0.25, null]}, "seebeck_mass_in_electron_masses": {"300 K": [0.3, 0.29, 0.21, null], "600 K": [0.23, 0.22, 0.21, null], "900 K": [0.22, 0.21, 0.21, null]}, "highest_power_factor_over_relaxation_time_1e10_W_per_m_K2_s": {"300 K": 1.7, "600 K": 3.7, "900 K": 6.4}, "doping_at_that_power_factor_per_cm3": {"300 K": 3e+19, "600 K": 9e+19, "900 K": 1e+20}, "seebeck_coefficient_at_that_power_factor_microvolt_per_K": {"300 K": -58, "600 K": -56, "900 K": -59}, "overlap_of_these_bands_eV": 0.02}, "ground_state": {"method": "r²SCAN", "program": "dft", "energy_above_hull_meV_per_atom": 0, "magnetic_order": "none"}, "notes_on_the_results": {"notes": ["The undoped crystal's own electrons and holes change the coefficient by 10 μV/K or more up to 10¹⁹ per cm³ at 300 K, up to 10¹⁹ at 600 K and up to 10²⁰ at 900 K, and the second set's often at heavier doping and lower temperature too. Those values hang on the overlap, and on giving electrons and holes the same relaxation time. r²SCAN can close a real gap.", "The bands have an overlap of 0.02 eV, against a gap or overlap of under 0.05 eV without spin–orbit coupling. A narrow gap or an overlap can change much with the method, and these results with it.", "Within 0.3 eV of their bottom, the conduction bands have minima at a point near k = (0, 0.08, 0) (2 valleys). Here k is in the reciprocal axes of the conventional cell. Valleys with a barrier of under 15 meV between them count as one.", "If the real crystal has a gap, even HSE06 may leave it too narrow or closed, since the structure was relaxed without one, which can move the bonds that set it.", "The undoped values hang on the overlap, and the coefficient above all on the assumption that electrons and holes have the same relaxation time.", "A null Seebeck coefficient at one doping is where the Fermi level would lie over 0.5 eV beyond the overlap, which wasn't calculated.", "The highest power factor is sought among the dopings of 10¹⁷ to 10²¹ per cm³ that give the coefficient the carriers' own sign, and leave the Fermi level within 0.5 eV of the overlap. At 300, 600 and 900 K its coefficient is under 100 μV/K in size, so the carriers' own conduction of heat would leave a poor thermoelectric.", "The remaining notes are on the crystal's structure and ground state.", "The ground state's bands, in r²SCAN, touch or overlap only slightly, and that functional can close a real gap."]}, "run_times": {"this_property": ["r²SCAN+SOC single point with band energies, 4 runs (12 atoms, 300 k-points): from 18 s (bands at 92 k-points) to 23 s (bands at 54 k-points) on 16 vCPUs (AMD EPYC), summing to 81 s.", "BoltzTraP2, band interpolation and Boltzmann transport (12 atoms, 12 bands, 219 irreducible k-points): 13 s on 4 vCPUs (AMD EPYC).", "BoltzTraP2, band interpolation and search for valleys (12 atoms, 12 bands, 219 irreducible k-points): 12 s on 4 vCPUs (AMD EPYC).", "Together these used 23 vCPU-minutes."]}}